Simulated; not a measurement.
{"formula": "Si3N4", "space_group": "Fd-3m", "property": "point defect", "of": {"defect": "interstitial Si"}, "method": {"name": "HSE06 supercell at one k-point, with the atoms held where r²SCAN left them after a search in PBEsol, and corrected for its size", "program": "VASP 6.6.1, with our DFT code for the band gap and the permittivities, and pydefect 0.10.1 for the correction"}, "notes": ["Only its likeliest places were calculated, so a lower one may have been missed. Only the nearest neighbours are listed, so longer bonds may be left out.", "The remaining notes are on the crystal's structure and ground state.", "The gap in r²SCAN is typically 20 to 30% too narrow, by our tests."], "caution": "Some of these results are doubtful; see the notes after them.", "structure": {"origin_choice": 2, "cell": {"a": 7.73}, "sites": [["Si", "8a", 0.125, 0.125, 0.125], ["Si", "16d", 0.5, 0.5, 0.5], ["N", "32e", 0.2574, 0.2574, 0.2574]], "relaxed_in": "r²SCAN", "starting_structure": "a calculated one from the Open Quantum Materials Database"}, "values": {"host_band_gap_eV": 4.75, "stable_charges": [4, 2, 0, -2], "transition_levels": [{"charges": "+4/+2", "above_valence_band_eV": 2.29, "below_conduction_band_eV": 2.46}, {"charges": "+2/0", "above_valence_band_eV": 3.71, "below_conduction_band_eV": 1.04}, {"charges": "0/-2", "above_valence_band_eV": 4.43, "below_conduction_band_eV": 0.32}]}, "ground_state": {"method": "r²SCAN", "program": "our DFT code", "energy_above_hull_meV_per_atom": 161, "magnetic_order": "none"}, "notes_on_the_results": {"notes": ["Charges from +4 to −2 were calculated, in a supercell of 84 atoms whose images lie 9.5 Å apart. There, at one mean-value k-point, away from Γ, VASP relaxed 30 defect structures with PBEsol, and then, with r²SCAN, the best at each charge that the defect held. A relaxation stops, often at its first step in the second functional, once it is predicted to gain under 4 meV more in the first or 8 meV in the second, and that gain is counted. One that runs out of steps may have up to 50 meV left. The size correction (after Kumagai and Oba) uses a static permittivity of 12.0.", "VASP then ran HSE06 on seven of the defect's structures and on the perfect cell, with the atoms held. Those are the states that were stable in r²SCAN or might become so, and the hybrid hasn't tested any other charge. The valence-band top is the perfect cell's highest level, moved by r²SCAN's step from its k-point to the true top, and the gap of 4.8 eV is HSE06's by our DFT code.", "As the Fermi level rises through the gap, the defect's charge goes from +4 to +2, then 0, then −2. (+4/+2) lies 2.29 eV above the valence-band top and 2.46 eV below the conduction-band bottom. It takes more than one electron at once (negative U), and there the charge +3 lies 0.31 eV higher. (+2/0) lies 3.71 eV above the valence-band top and 1.04 eV below the conduction-band bottom. It takes more than one electron at once (negative U), and there the charge +1 lies 0.33 eV higher. (0/−2) lies 4.43 eV above the valence-band top and 0.32 eV below the conduction-band bottom. It takes more than one electron at once (negative U), and there the charge −1 lies 0.27 eV higher.", "Counting from the valence-band top, the study from r²SCAN's energies, in the same gap, has (+4/+2) at 2.31 eV; (+2/0) at 3.87 eV; (0/−2) at 4.54 eV.", "At a charge of +2, it has 3 N at 1.69 to 1.74 Å and 1 Si at 2.02 Å, and one Si atom has moved 0.9 Å away from it. At a charge of 0, it has 4 N at 1.69 to 1.92 Å, and one Si atom has moved 0.8 Å away from it. At a charge of +4, it has 5 N at 1.68 to 1.98 Å, and one Si atom has moved 1.3 Å away from it. At a charge of −2, it has 2 N at 1.70 to 1.77 Å and 1 Si at 2.00 Å, and one Si atom has moved 1.0 Å away from it.", "HSE06 often makes so wide a gap too narrow, by a few tenths of an eV or, in the widest, by over 2 eV, so levels may lie further from one edge or both than is given, and one just inside the true gap may be missed.", "The remaining notes are on the crystal's structure and ground state.", "The crystal lies 161 meV per atom above another structure of this formula, a measured one (COD 2102550) in space group P6_3/m."], "on_the_method": {"known_error": "This sort of defect wasn't checked systematically, but donors' levels deeper than 0.1 eV were 0.3 eV from measured ones on average, and anion vacancies' 0.5 eV."}}, "run_times": {"this_property": ["Our DFT code, r²SCAN single point (14 atoms, 5×5×5 k-mesh): 6 s on 4 vCPUs (AMD EPYC).", "Our DFT code, HSE06 single point with band energies (14 atoms, 4×4×4 k-mesh, bands at 1 k-point): 15 s on 16 vCPUs (AMD EPYC).", "Our DFT code, r²SCAN single point with band energies (14 atoms, 6×6×6 k-mesh, bands at 4 k-points): 5 s on 4 vCPUs (AMD EPYC).", "Our DFT code, r²SCAN DFPT Γ-point phonons, permittivity and Born charges with their ground state (14 atoms, 5×5×5 k-mesh, further k-points of its own for the field's response): 12 s on 16 vCPUs (AMD EPYC).", "pydefect, finite-size charge corrections, 36 runs: 2 to 3 s each on 4 vCPUs, summing to 73 s.", "Its runs, timed or not, include those on the perfect crystal, and the semilocal search for the defect's structures."]}}